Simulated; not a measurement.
{"formula": "CsNiO2", "space_group": "C2/c", "property": "magnetic ground state among collinear orders", "method": {"name": "r²SCAN+U (U = 2.4 eV on Ni)", "program": "dft", "known_error": "On oxides and halides with a U in our tests, it told rightly whether a magnet has a net moment or is an antiferromagnet in 158 of 184, missed measured ordered moments by 0.3 μB on average, and gave an order to 10 of 11 that really have none. Its competing phases and elements may have used any of our builds. Put on one zero, their energies agreed within 0.13 meV per atom in nine of ten, but about one magnetic run in fifty ended in another state."}, "notes": ["The moments are spins alone, and a site's is that within a sphere whose radius is about 0.4 of its atom's shortest bond.", "In our tests on oxides, the gap in r²SCAN with a U missed measured ones by 0.5 eV on average, and was about as often too wide as too narrow."], "caution": "Some of these results are doubtful; see the notes after them.", "values": {"magnetic_order": "antiferromagnetic", "kind_of_order_is_decided_in_this_method": true, "net_moment_μB_per_formula_unit": 0.0, "site_moments_μB": {"Ni": [0.8, -0.8], "O": [0.13, -0.13, 0.07, -0.07]}, "list_of_orders": [{"order": "the ground state's order (spins opposed in half of the Ni–Ni pairs at 2.67 Å, all at 6.04 Å and half at 6.22 Å)", "energy_meV_per_magnetic_atom": -0.7}, {"order": "spins opposed in half of the Ni–Ni pairs at 2.67 Å, half at 6.04 Å and none at 6.22 Å", "energy_meV_per_magnetic_atom": -0.6}, {"order": "spins opposed in half of the Ni–Ni pairs at 2.67 Å, half at 6.04 Å and all at 6.22 Å", "energy_meV_per_magnetic_atom": -0.6}, {"order": "spins opposed in half of the Ni–Ni pairs at 2.67 Å, half at 6.04 Å and half at 6.22 Å", "energy_meV_per_magnetic_atom": -0.6}, {"order": "parallel spins", "energy_meV_per_magnetic_atom": 0}, {"order": "spins opposed in all of the Ni–Ni pairs at 2.67 Å, all at 6.04 Å and none at 6.22 Å", "energy_meV_per_magnetic_atom": 1.3}]}, "structure": {"cell": {"a": 6.927, "b": 9.902, "c": 5.341, "beta": 105.44}, "sites": [["Cs", "4e", 0, 0.3412, 0.25], ["Ni", "4a", 0, 0, 0], ["O", "8f", 0.1811, 0.0239, 0.3224]], "relaxed_in": "r²SCAN+U (U = 2.4 eV on Ni)", "starting_structure": "a calculated one from the Alexandria database"}, "ground_state": {"method": "r²SCAN+U", "program": "dft", "energy_above_hull_meV_per_atom": 14}, "notes_on_the_results": {"notes": ["By their coarse meshes of k-points, the list's energies can be several meV off.", "Another structure of this formula, one from Alexandria in space group C2/m, lies 10 meV per atom below the crystal.", "Spins are opposed in half of the Ni–Ni pairs at 2.67 Å.", "This is the lowest state found from 17 collinear starts. The list's distances and energies, per Ni, are from rougher runs with fewer k-points, on the structure relaxed from parallel spins. With the full k-points, and relaxed only where that promised a gain, this state lies 0.7 meV per Ni below parallel spins. Relaxing this order promised next to no gain, so its structure is the one to which the parallel start relaxed. The list leaves out further states, from −0.5 up.", "The electrons with a U may settle in several states, and this is the lowest that a search found in this cell."]}}